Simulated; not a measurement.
{"formula": "Ba3Zn2In", "space_group": "P4/mmm", "property": "plasma frequency and Fermi velocity", "method": {"name": "r²SCAN", "program": "The DFT code and BoltzTraP2 26.3.1", "known_error": "In our tests on 28 metals, its plasma frequencies missed the measured ones by 13% in the median and were mostly too high, most of all in the magnets Fe and FeSn, at 1.7 and 2.6 times the measured."}, "notes": ["BoltzTraP2 interpolated the bands from 105 irreducible k-points. The sums over the Fermi surface are at 300 K, without spin–orbit coupling. The plasma frequency is Drude's, unscreened. All electrons are taken to have one mean free path λ, which isn't calculated. Correlations that make electrons heavier are left out."], "values": {"plasma_frequency_eV": 4.0, "rms_fermi_velocity_1e5_m_per_s": 5.64, "resistivity_times_mean_free_path_1e-16_ohm_m2": 18.2, "lowest_plasma_frequency_eV": 3.63, "highest_plasma_frequency_eV": 4.17, "resistivity_times_mean_free_path_along_best_axis_1e-16_ohm_m2": 16.2, "resistivity_times_mean_free_path_along_worst_axis_1e-16_ohm_m2": 23.8}, "structure": {"cell": {"a": 4.139, "c": 12.447}, "sites": [["Ba", "1a", 0, 0, 0], ["Ba", "2g", 0, 0, 0.3249], ["Zn", "2h", 0.5, 0.5, 0.1634], ["In", "1d", 0.5, 0.5, 0.5]], "relaxed_in": "r²SCAN", "starting_structure": "a calculated one from the Alexandria database"}, "ground_state": {"method": "r²SCAN", "program": "dft", "energy_above_hull_meV_per_atom": 56, "magnetic_order": "none"}, "notes_on_the_results": {"notes": ["The plasma frequency is 4.17 eV in the ab plane and 3.63 along c, with a root mean square of 4.00. On their own k-mesh, these sums have 0.68 states per eV and atom at the Fermi level.", "The resistivity times λ is 16.2 × 10⁻¹⁶ Ω m² in the ab plane and 23.8 along c, with a harmonic mean of 18.2."]}, "run_times": {"this_property": ["r²SCAN single point with band energies, 2 runs (6 atoms, 196 k-points): 13 s (bands at 50 k-points) and 13 s (bands at 105 k-points) on 4 vCPUs (AMD EPYC).", "r²SCAN single point with band energies (6 atoms, 196 k-points, bands at 320 k-points): 8 s on 16 vCPUs (AMD EPYC).", "BoltzTraP2, band interpolation and Boltzmann transport, 2 runs (6 atoms, 7 bands): 6 s (50 irreducible k-points) and 7 s (105 irreducible k-points) on 4 vCPUs (Intel Xeon).", "Together these used 4.7 vCPU-minutes."]}}